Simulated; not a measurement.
{"formula": "Ca2InTaO6", "space_group": "C2/m", "property": "relaxed structure and formation energy", "method": {"name": "r²SCAN", "program": "dft", "known_error": "On oxides and halides in our tests, it missed measured formation enthalpies by 0.07 eV per atom and volumes by 1% on average. Its competing phases and elements may have used one too. Put on one zero, their energies agreed within 0.13 meV per atom in nine of ten, but about one magnetic run in fifty ended in another state."}, "notes": ["A learned potential took the relaxation's first steps, and DFT finished it. No distortion of lower symmetry was looked for, except any that an order of spins or orbitals brings, so the crystal may be unstable against one.", "The values with spin–orbit coupling rest on a further run, with no atom moved. All the others leave it out.", "The hull is built from a list of measured and predicted phases of these elements, in the same method. Most of those were relaxed by a learned potential and then loosely by DFT, which in a few left the potential's cell as it was.", "In our tests the cohesive energies of 22 transition metals missed by 0.4 eV per atom on average, and a compound carries its elements' errors in proportion.", "A label such as O1 counts that element's sites, in the structure's order.", "The formation energy is relative to fcc Ca, tetragonal In, bcc Ta and O₂ molecules.", "In a wide-gap oxide of Ti, V, Nb, Ta, Mo or W, the gap in r²SCAN is typically 0 to 15% below the measured edge of absorption, by our tests."], "values": {"formation_energy_eV_per_atom": -2.952, "energy_above_hull_meV_per_atom": 30, "cohesive_energy_eV_per_atom": 6.11, "band_gap_eV": 4.35, "gap_is_direct": false, "least_direct_gap_eV": 4.38, "density_g_per_cm3": 6.19, "volume_Å3_per_atom": 12.66, "magnetic_order": "none", "formation_energy_with_spin_orbit_eV_per_atom": -2.95, "band_gap_with_spin_orbit_eV": 4.34, "least_direct_gap_with_spin_orbit_eV": 4.36, "dimensions_of_bonding": 3, "is_polar": false, "nearest_neighbours_Å": {"Ta–O": 1.98, "In–O": 2.13, "Ca–O": 2.31}, "neighbours": {"Ca": "7 O (5 at 2.31 to 2.42 and 2 at 2.94 Å) [5 more O at 3.23 to 3.31 Å]", "In": "6 O (4 at 2.13 and 2 at 2.19 Å) [InO₆ octahedron, angles 86 to 94°]", "Ta": "6 O (4 at 1.98 and 2 at 1.99 Å) [TaO₆ octahedron]", "O1": "1 Ta at 1.99 Å, 1 In at 2.19 Å and 3 Ca (1 at 2.31 and 2 at 2.94 Å)", "O2": "1 Ta at 1.98 Å, 1 In at 2.13 Å (Ta–O–In 152°) and 2 Ca at 2.41 and 2.42 Å"}, "shortest_distances_of_other_pairs_Å": {"Ca–Ta": 3.32, "Ca–In": 3.34, "Ca–Ca": 3.81, "In–Ta": 3.98}, "lowest_mixture_of_other_formulas": [{"formula": "Ca4Ta2O9", "space_group": "P2_1/c", "share_of_atoms": 0.75, "formation_energy_eV_per_atom": -3.342, "structure_is_from": "the Materials Project"}, {"formula": "In2O3", "space_group": "Ia-3", "share_of_atoms": 0.25, "formation_energy_eV_per_atom": -1.851, "structure_is_from": "the Materials Project"}], "energy_above_that_mixture_meV_per_atom": 18}, "structure": {"cell": {"a": 9.694, "b": 5.67, "c": 5.616, "beta": 124.88}, "sites": [["Ca", "4i", 0.2491, 0, 0.7252], ["In", "2a", 0, 0, 0], ["Ta", "2d", 0, 0.5, 0.5], ["O", "4i", 0.2637, 0, 0.1507], ["O", "8j", 0.0631, 0.2573, 0.3244]], "relaxed_in": "r²SCAN", "before_relaxation": {"source": "a calculated one from the Alexandria database", "space_group": "C2/m", "cell": {"a": 9.801, "b": 5.737, "c": 5.654, "beta": 124.67}, "sites": [["Ca", "4i", 0.2492, 0, 0.7231], ["In", "2a", 0, 0, 0], ["Ta", "2d", 0, 0.5, 0.5], ["O", "4i", 0.2651, 0, 0.1494], ["O", "8j", 0.0645, 0.2577, 0.3262]]}}, "notes_on_the_results": {"notes": ["Through its 7 O, Ca shares edges with 4 Ca, 3 In and 3 Ta, and corners with 2 Ca, 1 In and 1 Ta. Through its 6 O, In shares edges with 6 Ca, and corners with 2 Ca and 6 Ta. Through its 6 O, Ta shares edges with 6 Ca, and corners with 2 Ca and 6 In.", "The crystal lies 30 meV per atom above another structure of this formula, one from the Materials Project in space group P2_1/c. That structure has a formation energy of −2.981 eV per atom and 12.5 Å³ per atom, and is listed with 20 atoms in its primitive cell. On its own mesh of k-points, that structure's gap is 4.6 eV in r²SCAN.", "No moments survive from a start with parallel spins.", "The band gap is indirect, from a point near k = (0.28, 0, −0.28) to the zone-boundary point k = (1, 0, 0). The least direct gap lies at the zone-boundary point k = (1, 0, 0). Here k is in the reciprocal axes of the conventional cell."]}, "run_times": {"relaxation_and_ground_state": ["The learned potential PET-MAD, first guess at the structure, which DFT may not use (10 atoms): 17 s on 4 vCPUs (AMD EPYC).", "r²SCAN single point, 3 runs (10 atoms): from 8 s (4×4×4 k-mesh, spin-polarised) to 19 s (300 k-points) on 4 vCPUs (AMD EPYC), summing to 35 s.", "r²SCAN relaxation (10 atoms, 4×4×4 k-mesh, 4 steps): 9 s on 4 vCPUs (AMD EPYC).", "r²SCAN single point with band energies, 2 runs (10 atoms, 4×4×4 k-mesh): 11 s (bands at 40 k-points) and 16 s (bands at 142 k-points) on 4 vCPUs (AMD EPYC).", "r²SCAN+SOC single point with band energies (10 atoms, 48 k-points, bands at 10 k-points): 17 s on 4 vCPUs (AMD EPYC).", "Together these used 7.0 vCPU-minutes."]}}